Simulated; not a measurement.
{"formula": "Ho5PdBi2", "space_group": "Pnma", "property": "electric field gradients and quadrupole couplings", "method": {"name": "r²SCAN+rVV10", "program": "our DFT code", "known_error": "In our tests on 74 crystals, none a known magnet or with a U, 83 quadrupole couplings lay typically 10% from the measured ones, but small ones can be far off, and in four salts with nearly degenerate d orbitals Fe's Mössbauer splittings were mostly 1.6 to 3 times too large."}, "notes": ["The gradients are for atoms at rest. Vzz is the tensor's principal value of largest size. A coupling is the size of eQVzz/h, for the isotope's tabulated quadrupole moment Q (Stone, IAEA, INDC(NDS)-0833, 2021, and for Bi arXiv:2503.19488). A site's number counts its element's sites in the structure's order. The gradients are calculated with harder PAW data than usual, which can change the gradients at elements other than Bi by about a tenth.", "Spin–orbit coupling is left out, which can move the gradients at and beside Bi. In our tests it moved some heavy elements' by next to nothing, and Bi's in Bi₂Se₃ by over half.", "The gradient at Pd is what is left of large parts that cancel. In our repeats of gradients over 0.3 × 10²¹ V/m² that passed our other checks, our DFT code's and VASP's sizes differed by over a quarter at 3 of 36 sites of Pd and 12 of 55 of Pt.", "The gradients are those of the magnetic state, whose order, uneven filling of the orbitals or slight distortion can give a site a gradient or an asymmetry that the structure's symmetry forbids. Where it makes a site's atoms differ, the largest is given. An NQR line leaves out the hyperfine field of that order, which would split it.", "In our tests on five metals of lanthanides with 4f in the core, each relaxed in both codes, our DFT code's and VASP's gradients at atoms other than the lanthanide and Pt differed by up to a quarter, and small ones and their asymmetries by more.", "Any hyperfine field from the 4f moments of Ho is left out.", "The remaining notes are on the crystal's structure and ground state.", "Ho is calculated as trivalent, with its 4f electrons held in the core, so their moment and levels are left out. Its PAW file is pslibrary's, regenerated with an added f projector that was set by agreement with VASP.", "The ground state's values with spin–orbit coupling are our DFT code's without it, plus the changes that VASP finds in r²SCAN, since our DFT code can't add it with our PAW files that hold 4f electrons in the core."], "caution": "Some of these results are doubtful; see the notes after them.", "values": {"sites": {"Ho1": {"Vzz_1e21_V_per_m2": null}, "Ho2": {"Vzz_1e21_V_per_m2": null}, "Ho3": {"Vzz_1e21_V_per_m2": null}, "Ho4": {"Vzz_1e21_V_per_m2": null}, "Pd": {"Vzz_1e21_V_per_m2": 8.32, "asymmetry": 0.41, "isotope": "105Pd", "quadrupole_coupling_size_MHz": 133, "highest_NQR_line_MHz": 38.6}, "Bi": {"Vzz_1e21_V_per_m2": -13.5, "asymmetry": 0.76, "Vzz_axis": "at 44° to its shortest bond (to Ho)", "isotope": "209Bi", "quadrupole_coupling_size_MHz": 138, "highest_NQR_line_MHz": 21.8}}}, "structure": {"cell": {"a": 12.206, "b": 8.883, "c": 7.996}, "sites": [["Ho", "4c", -0.0001, 0.25, 0.043], ["Ho", "4c", 0.2098, 0.25, 0.3362], ["Ho", "4c", 0.3037, 0.25, 0.8658], ["Ho", "8d", 0.0671, 0.0465, 0.6806], ["Pd", "4c", 0.4852, 0.25, 0.0823], ["Bi", "8d", 0.1739, 0.5074, 0.0655]], "relaxed_in": "r²SCAN+rVV10", "starting_structure": "a calculated one from the Materials Project"}, "ground_state": {"method": "r²SCAN+rVV10", "program": "our DFT code", "energy_above_hull_meV_per_atom": 0, "magnetic_order_without_4f_moments": "ferromagnetic", "kind_of_order_is_decided_in_this_method": false}, "notes_on_the_results": {"notes": ["In 10²¹ V/m², Vzz comes out as +5.98 (asymmetry 0.74) at Ho1, −10.3 (asymmetry 0.32) at Ho2, −10.9 (asymmetry 0.39) at Ho3 and −12.4 (asymmetry 0.79) at Ho4. That isn't given as a value, since the 4f electrons are frozen as a round shell, which leaves out their own gradient.", "By Löwdin's projections, Bi's p orbital along the axis of Vzz holds 1.29 electrons, and the two across it 1.28 each on average. These counts move charge from anions to cations, so they compare only between sites with like neighbours, and to about 0.03 electron. In our tests an imbalance of under 0.2 electron followed the gradient poorly.", "At Pd, a coarser mesh of k-points may change the gradient by up to a quarter, or by 0.04 × 10²¹ V/m² where it is small.", "The remaining notes are on the crystal's structure and ground state.", "The magnetic order is undecided, since a rougher run with opposed spins, which are slight within the atomic spheres, ended near or below parallel spins and wasn't followed up. DFT often gives a metal weak moments, outside its 4f shells, that the real one lacks, so this one's may not be real. In the real crystal, ordered 4f spins can induce such weak moments, and set their order."]}, "run_times": {"this_property": ["Our DFT code, r²SCAN+rVV10 single point with electric field gradients, 2 runs (32 atoms, spin-polarised, 800 eV cutoff): 5.5 min (72 k-points) and 12 min (120 k-points) on 16 vCPUs (AMD EPYC).", "Our DFT code, r²SCAN+rVV10 single point (32 atoms, 96 k-points, spin-polarised): 5.3 min on 16 vCPUs (AMD EPYC).", "Together these used 6.1 vCPU-hours."]}}